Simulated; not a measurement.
{"material": "amorphous Si₀.₅Y₀.₅O₁.₂₇N₀.₃₂ on GaN", "family": "amorphous insulators on GaN and silicon carbide", "design": {"channel": "GaN", "host": "Y", "guest": "Si", "share": 0.5, "nitrogen": 0.2}, "what": "one cell of amorphous Si₀.₅Y₀.₅O₁.₂₇N₀.₃₂", "formula": "Y21N13O54Si21", "method": "Quenched from the melt with the learned potential PET-MAD, which also gave the vibrations, and relaxed with its cell in r²SCAN (our DFT code). The gap with vibrations is from one snapshot, so its difference from the gap at rest is noisy. A gap is at Γ. It passes over one filled level for every 20 anions, and up to as many empty ones that are spread over fewer than ten atoms. The optical permittivity is from r²SCAN in VASP.", "check_against_measurements": {"summary": "Barriers for holes were compared with 18 photoemission values from three groups, mostly of simple oxides on GaN. A change of insulator within one group's values was 0.63 eV off, against 1.03 eV for predicting no change, but among the metal oxides alone it was hardly better than predicting no change. Barriers for electrons failed the same check (1.6 eV off, no better than no change), and oxynitrides, the interface's own dipole and the other properties are unchecked.", "properties": {"barrier for holes": {"bar": "missed, with an error in a change of 0.63 eV, where 0.5 was allowed and predicting no change gives 1.03", "least_change_taken_as_resolved": "0.65 eV"}}, "failed": {"barrier for electrons": "an error in a change of 1.63 eV, against a bar of 0.50 and 1.60 for predicting no change"}}, "known_limit": "Against 12 measured cases on GaN and SiC, ten of this method's conduction edges were within about 0.8 eV, as often high as low. MgO's was about 3 eV too low, and that of an oxide of Al and Ti 1.5 eV too high. So a change in the barrier for electrons between insulators was no better than predicting none.", "caveats": ["By our own rule, a cell is partly crystallised if its cations' strongest Bragg peak is over half a perfect crystal's. Glassy ones have 0.15 to 0.4 of it, and some lie between.", "The hybrid's gaps of these glasses can miss those of real films by about 2 eV either way. Silica's is 9.9 eV against a measured 8.9 (Afanas'ev and Stesmans, 2000), and MgO's barriers on GaN are 2.3 eV for holes and 0.1 for electrons, against a measured 1.2 and 2.8 (Supardan and colleagues, 2019)."], "quench_ps": 13.8, "partly_crystallised": false, "density_g_cm3": 3.865, "optical_permittivity_zz": 3.287, "gap_ev": {"r2scan": 3.815, "hse06": 4.764, "dielectric_dependent_pbe0": 5.985, "dielectric_dependent_pbe0_with_vibrations": 5.618}, "cations": {"Si": {"anions_around": 4.0, "median_bond_angstrom": 1.661}, "Y": {"anions_around": 6.571, "median_bond_angstrom": 2.353}}, "largest_force_left_ev_angstrom": 0.037, "structure_from_learned_potential": {"lattice_angstrom": [[11.469, 0.0, 0.0], [0.0, 11.469, 0.0], [0.0, 0.0, 11.469]], "sites_fractional": [["Si", 0.6293, 0.0226, 0.5768], ["O", 0.9742, 0.7095, 0.0601], ["O", 0.5431, 0.1633, 0.3282], ["Y", 0.1258, 0.7818, 0.9523], ["Y", 0.5919, 0.5188, 0.4177], ["O", 0.7521, 0.0792, 0.3145], ["N", 0.9705, 0.126, 0.2624], ["Y", 0.6947, 0.8732, 0.0783], ["Y", 0.1379, 0.0811, 0.4319], ["O", 0.5875, 0.1583, 0.5712], ["O", 0.8607, 0.9077, 0.201], ["O", 0.344, 0.463, 0.8655], ["N", 0.998, 0.1797, 0.0219], ["Y", 0.6193, 0.5433, 0.0246], ["N", 0.997, 0.3576, 0.1949], ["Si", 0.2055, 0.4718, 0.8868], ["Y", 0.4788, 0.0602, 0.8673], ["Y", 0.332, 0.6995, 0.5073], ["O", 0.9635, 0.3441, 0.7215], ["O", 0.3028, 0.7158, 0.9719], ["N", 0.8434, 0.5514, 0.932], ["O", 0.5447, 0.973, 0.6833], ["N", 0.1299, 0.5556, 0.7869], ["Y", 0.2726, 0.6061, 0.1473], ["Si", 0.0289, 0.2146, 0.1598], ["O", 0.4728, 0.8339, 0.0594], ["Si", 0.2395, 0.8433, 0.2653], ["O", 0.1369, 0.8946, 0.3489], ["N", 0.7035, 0.6656, 0.4802], ["O", 0.3462, 0.8763, 0.6097], ["N", 0.1896, 0.3262, 0.6631], ["Y", 0.994, 0.761, 0.2438], ["Si", 0.4313, 0.7601, 0.9405], ["Y", 0.8108, 0.4805, 0.7593], ["Y", 0.7608, 0.9193, 0.7995], ["Si", 0.4584, 0.8526, 0.689], ["Si", 0.0821, 0.4515, 0.2747], ["O", 0.8028, 0.4794, 0.3876], ["O", 0.0425, 0.9665, 0.5905], ["O", 0.1693, 0.7957, 0.1503], ["O", 0.7924, 0.7732, 0.6717], ["Si", 0.2979, 0.2291, 0.6737], ["O", 0.5276, 0.6659, 0.9081], ["O", 0.4242, 0.8592, 0.8291], ["Y", 0.0803, 0.4726, 0.5923], ["Si", 0.0912, 0.2904, 0.7657], ["O", 0.0122, 0.1943, 0.4961], ["O", 0.856, 0.0755, 0.852], ["O", 0.7406, 0.684, 0.0969], ["Si", 0.438, 0.9571, 0.1322], ["Si", 0.8339, 0.597, 0.4618], ["O", 0.2221, 0.4149, 0.2484], ["Si", 0.2702, 0.2812, 0.2299], ["O", 0.3356, 0.9401, 0.2306], ["N", 0.1514, 0.6575, 0.5671], ["Si", 0.4779, 0.4143, 0.1945], ["O", 0.1283, 0.7899, 0.7513], ["O", 0.3371, 0.6655, 0.7117], ["O", 0.0489, 0.423, 0.4088], ["O", 0.9263, 0.6979, 0.4139], ["Y", 0.464, 0.5054, 0.7261], ["Y", 0.1897, 0.9791, 0.7175], ["O", 0.4173, 0.3019, 0.6523], ["O", 0.6309, 0.957, 0.9226], ["N", 0.8042, 0.2926, 0.9443], ["Y", 0.1912, 0.1411, 0.9593], ["O", 0.5803, 0.2073, 0.9239], ["Y", 0.9006, 0.2958, 0.3807], ["Si", 0.1937, 0.6634, 0.7122], ["N", 0.1358, 0.3365, 0.898], ["O", 0.66, 0.5783, 0.6969], ["O", 0.1664, 0.9605, 0.9086], ["O", 0.7904, 0.0902, 0.0869], ["O", 0.8976, 0.5606, 0.59], ["Si", 0.6751, 0.2989, 0.8761], ["O", 0.5996, 0.9689, 0.4499], ["Si", 0.8629, 0.1573, 0.9692], ["Si", 0.6819, 0.6961, 0.6207], ["O", 0.4464, 0.5571, 0.5285], ["Si", 0.6739, 0.2711, 0.5945], ["N", 0.5717, 0.979, 0.1999], ["Si", 0.6129, 0.0411, 0.3261], ["O", 0.8242, 0.8053, 0.9321], ["O", 0.6022, 0.3679, 0.1395], ["O", 0.5523, 0.7617, 0.6397], ["O", 0.3122, 0.1412, 0.7919], ["Y", 0.92, 0.1357, 0.6479], ["O", 0.7047, 0.2783, 0.7328], ["O", 0.3889, 0.3005, 0.1523], ["Y", 0.438, 0.2546, 0.4619], ["O", 0.0855, 0.5872, 0.2444], ["O", 0.2798, 0.1257, 0.5714], ["O", 0.1608, 0.5238, 0.0156], ["N", 0.4055, 0.0689, 0.0432], ["Y", 0.5576, 0.1801, 0.1175], ["O", 0.6029, 0.3752, 0.539], ["N", 0.4598, 0.5498, 0.1518], ["Si", 0.8536, 0.0482, 0.2166], ["O", 0.0777, 0.1461, 0.7681], ["O", 0.2784, 0.2123, 0.3509], ["Si", 0.8492, 0.6801, 0.9984], ["O", 0.1773, 0.2048, 0.1527], ["O", 0.7966, 0.2484, 0.5349], ["O", 0.7603, 0.0164, 0.6229], ["Y", 0.977, 0.4114, 0.9997], ["O", 0.6201, 0.4288, 0.8655], ["O", 0.3045, 0.729, 0.3171], ["Y", 0.9911, 0.7748, 0.5848], ["O", 0.469, 0.3935, 0.3347]]}, "structure_after_r2scan": {"lattice_angstrom": [[11.27, 0.043, -0.052], [0.043, 11.516, 0.067], [-0.052, 0.067, 11.598]], "sites_fractional": [["Si", 0.6297, 0.0219, 0.5774], ["O", 0.9778, 0.7049, 0.0629], ["O", 0.5411, 0.1609, 0.3277], ["Y", 0.1225, 0.7864, 0.9544], ["Y", 0.5851, 0.5218, 0.4151], ["O", 0.7531, 0.0756, 0.3148], ["N", 0.9733, 0.1246, 0.2623], ["Y", 0.6927, 0.8686, 0.0794], ["Y", 0.1407, 0.0793, 0.4322], ["O", 0.5878, 0.1576, 0.5706], ["O", 0.8622, 0.9086, 0.1976], ["O", 0.348, 0.4619, 0.8652], ["N", 0.9992, 0.1797, 0.0246], ["Y", 0.6214, 0.5411, 0.0231], ["N", 0.9973, 0.3566, 0.196], ["Si", 0.2072, 0.4706, 0.8863], ["Y", 0.4801, 0.0594, 0.8691], ["Y", 0.3301, 0.7046, 0.5096], ["O", 0.9618, 0.3461, 0.7184], ["O", 0.3017, 0.7157, 0.9715], ["N", 0.8443, 0.551, 0.9322], ["O", 0.5461, 0.9708, 0.6841], ["N", 0.131, 0.5532, 0.7847], ["Y", 0.2729, 0.6057, 0.1462], ["Si", 0.03, 0.214, 0.1611], ["O", 0.4678, 0.8388, 0.06], ["Si", 0.2402, 0.843, 0.2667], ["O", 0.1367, 0.8909, 0.3517], ["N", 0.6985, 0.6659, 0.4814], ["O", 0.3395, 0.8812, 0.6131], ["N", 0.1893, 0.3245, 0.6625], ["Y", 0.9923, 0.7581, 0.2442], ["Si", 0.4311, 0.7641, 0.9426], ["Y", 0.8107, 0.4837, 0.7593], ["Y", 0.7628, 0.918, 0.8018], ["Si", 0.4549, 0.8534, 0.6901], ["Si", 0.0834, 0.4498, 0.275], ["O", 0.8012, 0.4823, 0.3871], ["O", 0.0422, 0.9687, 0.5917], ["O", 0.1693, 0.796, 0.1527], ["O", 0.7878, 0.7727, 0.6727], ["Si", 0.3004, 0.2282, 0.6724], ["O", 0.5357, 0.6758, 0.9165], ["O", 0.4219, 0.8602, 0.8291], ["Y", 0.0802, 0.4736, 0.5914], ["Si", 0.0906, 0.2912, 0.7649], ["O", 0.0144, 0.1935, 0.4941], ["O", 0.8555, 0.0735, 0.8573], ["O", 0.7434, 0.6812, 0.098], ["Si", 0.4357, 0.9607, 0.133], ["Si", 0.8309, 0.598, 0.4618], ["O", 0.2251, 0.4136, 0.2477], ["Si", 0.2735, 0.2803, 0.2287], ["O", 0.3318, 0.944, 0.2299], ["N", 0.1478, 0.6615, 0.5702], ["Si", 0.482, 0.4121, 0.1939], ["O", 0.125, 0.7901, 0.7555], ["O", 0.3374, 0.6674, 0.7126], ["O", 0.0517, 0.4219, 0.4083], ["O", 0.9233, 0.6991, 0.4133], ["Y", 0.4607, 0.4987, 0.7197], ["Y", 0.1888, 0.9792, 0.721], ["O", 0.4211, 0.3014, 0.6525], ["O", 0.6327, 0.9552, 0.9245], ["N", 0.8051, 0.2926, 0.9414], ["Y", 0.193, 0.1423, 0.96], ["O", 0.5798, 0.2079, 0.922], ["Y", 0.9003, 0.296, 0.3808], ["Si", 0.1914, 0.6649, 0.7141], ["N", 0.1367, 0.3357, 0.8957], ["O", 0.6549, 0.5786, 0.6957], ["O", 0.166, 0.9622, 0.9101], ["O", 0.788, 0.0956, 0.0892], ["O", 0.8954, 0.5616, 0.5889], ["Si", 0.6741, 0.2995, 0.8727], ["O", 0.5997, 0.9687, 0.4519], ["Si", 0.8625, 0.1575, 0.97], ["Si", 0.6771, 0.6962, 0.6197], ["O", 0.4378, 0.555, 0.5261], ["Si", 0.6724, 0.2721, 0.5939], ["N", 0.5717, 0.9764, 0.2017], ["Si", 0.6119, 0.0388, 0.3267], ["O", 0.8289, 0.8032, 0.933], ["O", 0.608, 0.3654, 0.1398], ["O", 0.5446, 0.7618, 0.6344], ["O", 0.3132, 0.139, 0.7888], ["Y", 0.9219, 0.1361, 0.6454], ["O", 0.7018, 0.2796, 0.7311], ["O", 0.3927, 0.2998, 0.1516], ["Y", 0.4374, 0.2535, 0.4607], ["O", 0.0863, 0.5854, 0.2453], ["O", 0.2847, 0.1293, 0.5689], ["O", 0.1638, 0.5199, 0.0143], ["N", 0.4058, 0.0729, 0.0429], ["Y", 0.5647, 0.1792, 0.1155], ["O", 0.6011, 0.3759, 0.5354], ["N", 0.4626, 0.548, 0.1519], ["Si", 0.8544, 0.0484, 0.2162], ["O", 0.0762, 0.1476, 0.7692], ["O", 0.2789, 0.2111, 0.349], ["Si", 0.8516, 0.6777, 0.9994], ["O", 0.1802, 0.2061, 0.1508], ["O", 0.7969, 0.2492, 0.5349], ["O", 0.7631, 0.0152, 0.6246], ["Y", 0.9776, 0.4088, 0.0], ["O", 0.6195, 0.4298, 0.8636], ["O", 0.3101, 0.7301, 0.3182], ["Y", 0.9875, 0.7786, 0.5817], ["O", 0.471, 0.3904, 0.3324]]}, "run_times": ["r²SCAN and HSE06 on the channel's crystal in our DFT code (4 atoms): 11 s on 16 vCPUs (Intel Xeon).", "melt, quench and vibrations of the glass with PET-MAD, 6 runs (109 atoms): 2,587 to 2,685 s each on 4 vCPUs (AMD EPYC).", "r²SCAN relaxation of the glass in our DFT code, 6 runs (109 atoms): 189 to 656 s each on 16 vCPUs (AMD EPYC, Intel Xeon).", "levels of the glass in our DFT code, once with HSE06 and twice with dielectric-dependent PBE0, 6 runs (109 atoms): 185 to 458 s each on 16 vCPUs (AMD EPYC, Intel Xeon).", "melt and quench of the insulator on the channel with PET-MAD, 10 runs (290 atoms): 515 to 1,309 s each on 16 vCPUs (AMD EPYC, Intel Xeon).", "r²SCAN relaxation of the stack in our DFT code, 10 runs (380 atoms): 446 to 1,034 s each on 16 vCPUs (Intel Xeon)."]}